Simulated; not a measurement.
{"formula": "LiVO2", "space_group": "R-3m", "property": "relaxed structure and ground state", "method": {"name": "B3LYP", "program": "dft", "in_general": "The crystal is relaxed with density functional theory in a plane-wave PAW code, using B3LYP, a hybrid functional that was fitted to molecules, with a fifth of exact exchange, with spin. DFT starts from a learned potential's guess (PET-MAD or PET-OMat) where that lies near the starting structure, and from the starting structure too where the guess goes far. A few collinear magnetic orders are tried wherever a moment survives, and the relaxation keeps the starting symmetry unless such an order lowers it. All this is at 0 K, for perfectly ordered crystals, without zero-point energy, spin–orbit coupling, a Hubbard U or long-range dispersion forces. Here r²SCAN relaxes each crystal first and searches its magnetic orders. B3LYP then relaxes it again on a coarser k-mesh, and its energy is corrected to the usual mesh by the change that r²SCAN shows between the two. In HSE06, where we tested it, that leaves an error of about 2 meV per atom in an insulator, and up to 20 in a metal. Where both functionals give a crystal no moments and a gap of over 0.15 eV, and r²SCAN shows that the coarser mesh displaces its structure, that is corrected in the same way."}, "values": {"volume_Å3_per_atom": 9.15, "density_g_per_cm3": 4.08, "band_gap_eV": 2.6, "least_direct_gap_eV": 3.19, "magnetic_order": "antiferromagnetic", "net_spin_moment_μB_per_formula_unit": 0.0, "largest_atomic_spin_moment_μB": 1.5}, "structure": {"cell": {"a": 2.945, "c": 14.624}, "sites": [["Li", "3a", 0, 0, 0], ["V", "3b", 0, 0, 0.5], ["O", "6c", 0, 0, 0.2428]], "relaxed_in": "B3LYP", "starting_structure": "a calculated one from the Materials Project", "before_relaxation": {"space_group": "R-3m", "cell": {"a": 2.888, "c": 14.577}, "sites": [["Li", "3a", 0, 0, 0], ["V", "3b", 0, 0, 0.5], ["O", "6c", 0, 0, 0.2451]]}}, "notes_on_the_results": {"notes": ["Relaxed LiVO₂: space group R-3m, 4 atoms in the primitive cell, 9.15 Å³ per atom, 4.08 g/cm³", "Neighbours: Li has 6 O at 2.15 Å [LiO₆ octahedron, angles 86 to 94°]. V has 6 O at 2.03 Å [VO₆ octahedron]. O has 3 V at 2.03 Å and 3 Li at 2.15 Å. The shortest Li–Li distance is 2.94 Å, V–V 2.94 Å and Li–V 2.97 Å.", "Formation energy: −2.711 eV per atom, from bcc Li (space group Im-3m), bcc V (space group Im-3m) and O₂ molecules.", "Magnetism: undecided, since the states that were compared may fill their orbitals differently. The results here are for the one that ends lowest, which is antiferromagnetic, with no net moment. That doubt is from r²SCAN's search. Spins are opposed in 2/3 of the V–V pairs at 2.94 Å. The spins form alternating (012) layers, 2.4 Å apart. The moments within atomic spheres, whose radii are about 0.4 of each atom's shortest bond and so grow with it, are V ±1.50 μB. r²SCAN searched the magnetic orders from ten collinear starts, and its best with opposed spins was then relaxed in B3LYP, as were parallel spins. In B3LYP it lies 57 meV per V below them.", "This order strains the crystal by up to 1.0% and shifts atoms by up to 0.02 Å, which is averaged out in the structure above. Before that averaging, V has 6 O (4 at 2.01 and 2 at 2.07 Å).", "r²SCAN had relaxed the crystal to 8.79 Å³ per atom.", "Band gap (B3LYP): 2.60 eV, indirect. The least direct gap is 3.19 eV. That is in the zone of the magnetic cell, which is twice as large as the crystal's primitive cell and folds its bands. On this structure r²SCAN's gap is 0.51 eV, and its least direct gap is 0.77 eV."]}, "run_times": {"this_calculation": ["r²SCAN single point, 18 runs: from 3 s (4 atoms, 400 k-points, spin-polarised, light settings) to 13 s (4 atoms, 1,600 k-points, spin-polarised) on 4 vCPUs (AMD EPYC), summing to 1.7 min.", "r²SCAN single point, 5 runs (spin-polarised): from 5 s (8 atoms, 560 k-points) to 27 s (16 atoms, 400 k-points, light settings) on 16 vCPUs, summing to 60 s.", "r²SCAN relaxation (4 atoms, 500 k-points, spin-polarised, 7 steps): 6 s on 4 vCPUs (AMD EPYC).", "r²SCAN relaxation (8 atoms, 250 k-points, spin-polarised, 8 steps): 9 s on 16 vCPUs (Intel Xeon).", "B3LYP single point, 3 runs (spin-polarised): from 6 s (4 atoms, 256 k-points) to 17 s (8 atoms, 128 k-points) on 16 vCPUs, summing to 34 s.", "PBEsol+U single point, 4 runs (spin-polarised): from 3 s (8 atoms, 45 k-points) to 3 s (4 atoms, 64 k-points) on 4 vCPUs (AMD EPYC), summing to 12 s.", "PBEsol+U search for the lowest filling of the orbitals, 2 runs (spin-polarised, light settings): 3 s (4 atoms, 64 k-points) and 9 s (8 atoms, 45 k-points) on 4 vCPUs (AMD EPYC).", "B3LYP single point, 2 runs (spin-polarised): 18 s (4 atoms, 256 k-points) and 57 s (8 atoms, 128 k-points) on 16 vCPUs.", "B3LYP relaxation, 2 runs (spin-polarised): 19 s (4 atoms, 256 k-points, 6 steps) and 3.2 min (8 atoms, 128 k-points, 8 steps) on 16 vCPUs.", "r²SCAN single point with band energies, 3 runs (8 atoms, 540 k-points, spin-polarised): from 6 s (bands at 33 k-points) to 22 s (bands at 447 k-points) on 16 vCPUs, summing to 35 s.", "B3LYP single point with band energies (8 atoms, 96 k-points, bands at 2 k-points, spin-polarised): 11 s on 16 vCPUs (Intel Xeon).", "Together these used 2.1 vCPU-hours."]}}